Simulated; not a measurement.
{"formula": "BaCa5Ag6", "space_group": "Cmmm", "property": "Bader charges", "method": {"name": "r²SCAN, with Bader's analysis of the density", "program": "our DFT code", "known_error": "In our tests on over 100 crystals, our DFT code's and VASP's mean charges of an element differed by 0.01 e in the median, and by about 0.3 e at most, in perchlorates, where our DFT code's match a calculation with all the electrons."}, "notes": ["A Bader charge is not an oxidation state: in a salt it's usually smaller, and in an alloy it also counts how the atoms share the space.", "Our own script averages the atoms' charges, and gives any maximum of the density on a bond between two like atoms of a non-metal or metalloid to those atoms.", "Electrons between the atoms, as in an electride, count as an atom's unless the density has a maximum there."], "values": {"mean_charges_e": {"Ba": 1.06, "Ca": 1.34, "Ag": -1.29}, "mean_basin_volumes_Å3": {"Ba": 28.2, "Ca": 15.5, "Ag": 35.4}}, "structure": {"cell": {"a": 5.328, "b": 16.027, "c": 7.449}, "sites": [["Ba", "2a", 0, 0, 0], ["Ca", "2d", 0, 0, 0.5], ["Ca", "4i", 0, 0.33, 0], ["Ca", "4j", 0, 0.3341, 0.5], ["Ag", "4l", 0, 0.5, 0.2772], ["Ag", "8n", 0, 0.1741, 0.2656]], "relaxed_in": "r²SCAN", "starting_structure": "a calculated one from the Alexandria database"}, "ground_state": {"method": "r²SCAN", "program": "our DFT code", "energy_above_hull_meV_per_atom": 51, "magnetic_order": "none"}, "notes_on_the_results": {"notes": ["The remaining notes are on the crystal's structure and ground state.", "The crystal's relaxation began in space group P2/m with 12 atoms in the primitive cell, and ended within 0.03 Å of the higher symmetry of space group Cmmm."]}, "run_times": {"this_property": ["Our DFT code, r²SCAN single point with Bader charges (12 atoms, 270 k-points): 16 s on 16 vCPUs (AMD EPYC)."]}}